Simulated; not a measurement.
{"series": "Ions by the loss of F from WH₆₋ₙFₙ, in the gas", "what_changes": "the number of H ligands that F replaces, n", "about": "These values are gathered from the members' own records, and the series may have further members that aren't given here. A pair of members is compared in the methods that have both. The methods disagree on it if two put it in opposite orders, each by more than any stated margin, and it's otherwise too close to tell if one is within that margin. Signs are counted likewise. A percentage is null where the mean size is within the margin. Agreement between methods doesn't show that they're right.", "quantities": [{"quantity": "the threshold at 0 K of dissociative attachment, with the electron on what is lost, in eV", "methods_and_checks": ["A threshold is the least energy that an electron has to bring for the parts at rest, with no barrier or resonance calculated, and a negative one means that the step gives out energy. Single points in PySCF, in a triple-zeta basis with diffuse functions (quadruple zeta for CCSD(T)), on ωB97X-D3(BJ) structures, with a shared spin–orbit shift and, unless the value is vertical, zero-point energy. A member may never have been made. Each ion has the lowest form that any start reached. Other isomers weren't searched for, and may lie lower. Thresholds of attachment aren't checked against measurements."], "members": [{"member": "e⁻ + WH2F4 → WH2F3 + F⁻", "ωB97M-V": 1.45, "PBE0-D3(BJ)": 1.56, "r²SCAN-D4": 1.84, "B2GP-PLYP-D3(BJ)": 1.51, "CCSD(T)": 1.48}, {"member": "e⁻ + WHF5 → WHF4 + F⁻", "ωB97M-V": 0.89, "PBE0-D3(BJ)": 1.08, "r²SCAN-D4": 1.4, "B2GP-PLYP-D3(BJ)": 0.97, "CCSD(T)": 0.92}, {"member": "e⁻ + WF6 → WF5 + F⁻", "ωB97M-V": 1.58, "PBE0-D3(BJ)": 1.73, "r²SCAN-D4": 2.13, "B2GP-PLYP-D3(BJ)": 1.71, "CCSD(T)": 1.67}], "agreement": {"margin": 0.05, "all methods": {"on_each_member's_sign": {"agree": 3, "disagree": 0}, "on_each_pair's_order": {"agree": 3, "disagree": 0}}, "PBE0-D3(BJ) against ωB97M-V": {"on_each_member's_sign": {"agree": 3, "disagree": 0}, "on_each_pair's_order": {"agree": 3, "disagree": 0}, "mean_difference": 0.15, "mean_absolute_difference_as_percent_of_the_mean_size": 11.5, "mean_absolute_difference_in_changes_between_members_as_percent_of_their_mean_size": 11.6}, "r²SCAN-D4 against ωB97M-V": {"on_each_member's_sign": {"agree": 3, "disagree": 0}, "on_each_pair's_order": {"agree": 3, "disagree": 0}, "mean_difference": 0.483, "mean_absolute_difference_as_percent_of_the_mean_size": 37.0, "mean_absolute_difference_in_changes_between_members_as_percent_of_their_mean_size": 23.2}, "B2GP-PLYP-D3(BJ) against ωB97M-V": {"on_each_member's_sign": {"agree": 3, "disagree": 0}, "on_each_pair's_order": {"agree": 3, "disagree": 0}, "mean_difference": 0.09, "mean_absolute_difference_as_percent_of_the_mean_size": 6.9, "mean_absolute_difference_in_changes_between_members_as_percent_of_their_mean_size": 10.1}, "CCSD(T) against ωB97M-V": {"on_each_member's_sign": {"agree": 3, "disagree": 0}, "on_each_pair's_order": {"agree": 3, "disagree": 0}, "mean_difference": 0.05, "mean_absolute_difference_as_percent_of_the_mean_size": 3.8, "mean_absolute_difference_in_changes_between_members_as_percent_of_their_mean_size": 8.7}}}, {"quantity": "the threshold at 0 K of dissociative ionisation, in eV", "methods_and_checks": ["A threshold is the least energy that an electron has to bring for the parts at rest, with no barrier or resonance calculated, and a negative one means that the step gives out energy. Single points in PySCF, in a triple-zeta basis with diffuse functions (quadruple zeta for CCSD(T)), on ωB97X-D3(BJ) structures, with a shared spin–orbit shift and, unless the value is vertical, zero-point energy. A member may never have been made. Each ion has the lowest form that any start reached. Other isomers weren't searched for, and may lie lower. The check that follows covers only the members that are marked as within it. On 16 measured thresholds of dissociative ionisation (of halomethanes, three hydrides and three carbonyls), ωB97M-V is off by a mean of 0.25 eV (2.1%), which passes the limit of 3% that was set beforehand, as do its trends."], "members": [{"member": "e⁻ + WH2F4 → WH2F3⁺ + F + 2 e⁻", "ωB97M-V": 13.46, "PBE0-D3(BJ)": 13.35, "r²SCAN-D4": 13.52, "B2GP-PLYP-D3(BJ)": 13.41, "CCSD(T)": 13.43}, {"member": "e⁻ + WHF5 → WHF4⁺ + F + 2 e⁻", "ωB97M-V": 13.27, "PBE0-D3(BJ)": 13.18, "r²SCAN-D4": 13.36, "B2GP-PLYP-D3(BJ)": 13.22, "CCSD(T)": 13.25}, {"member": "e⁻ + WF6 → WF5⁺ + F + 2 e⁻", "ωB97M-V": 14.09, "PBE0-D3(BJ)": 13.96, "r²SCAN-D4": 14.12, "B2GP-PLYP-D3(BJ)": 14.06, "CCSD(T)": 14.12}], "agreement": {"margin": 0.05, "all methods": {"on_each_member's_sign": {"agree": 3, "disagree": 0}, "on_each_pair's_order": {"agree": 3, "disagree": 0}}, "PBE0-D3(BJ) against ωB97M-V": {"on_each_member's_sign": {"agree": 3, "disagree": 0}, "on_each_pair's_order": {"agree": 3, "disagree": 0}, "mean_difference": -0.11, "mean_absolute_difference_as_percent_of_the_mean_size": 0.8, "mean_absolute_difference_in_changes_between_members_as_percent_of_their_mean_size": 4.9}, "r²SCAN-D4 against ωB97M-V": {"on_each_member's_sign": {"agree": 3, "disagree": 0}, "on_each_pair's_order": {"agree": 3, "disagree": 0}, "mean_difference": 0.06, "mean_absolute_difference_as_percent_of_the_mean_size": 0.4, "mean_absolute_difference_in_changes_between_members_as_percent_of_their_mean_size": 7.3}, "B2GP-PLYP-D3(BJ) against ωB97M-V": {"on_each_member's_sign": {"agree": 3, "disagree": 0}, "on_each_pair's_order": {"agree": 3, "disagree": 0}, "mean_difference": -0.0433, "mean_absolute_difference_as_percent_of_the_mean_size": 0.3, "mean_absolute_difference_in_changes_between_members_as_percent_of_their_mean_size": 2.4}, "CCSD(T) against ωB97M-V": {"on_each_member's_sign": {"agree": 3, "disagree": 0}, "on_each_pair's_order": {"agree": 3, "disagree": 0}, "mean_difference": -0.00667, "mean_absolute_difference_as_percent_of_the_mean_size": 0.2, "mean_absolute_difference_in_changes_between_members_as_percent_of_their_mean_size": 7.3}}}, {"quantity": "the threshold at 0 K of dissociative attachment, with the electron on what remains, in eV", "methods_and_checks": ["A threshold is the least energy that an electron has to bring for the parts at rest, with no barrier or resonance calculated, and a negative one means that the step gives out energy. Single points in PySCF, in a triple-zeta basis with diffuse functions (quadruple zeta for CCSD(T)), on ωB97X-D3(BJ) structures, with a shared spin–orbit shift and, unless the value is vertical, zero-point energy. A member may never have been made. Each ion has the lowest form that any start reached. Other isomers weren't searched for, and may lie lower. Thresholds of attachment aren't checked against measurements."], "members": [{"member": "e⁻ + WH2F4 → WH2F3⁻ + F", "note": "The triplet of WH2F3⁻ lies too close to its singlet to be sure of its spin. In ωB97M-V, WH2F3⁻ is a mixture of spins (⟨S²⟩ is 0.32, against 0.00 for a pure singlet), and no energy is corrected for that.", "ωB97M-V": 2.56, "PBE0-D3(BJ)": 2.73, "r²SCAN-D4": 3.08, "B2GP-PLYP-D3(BJ)": 2.74, "CCSD(T)": 2.55}, {"member": "e⁻ + WHF5 → WHF4⁻ + F", "ωB97M-V": 1.85, "PBE0-D3(BJ)": 2.05, "r²SCAN-D4": 2.6, "B2GP-PLYP-D3(BJ)": 2.04, "CCSD(T)": 1.87}, {"member": "e⁻ + WF6 → WF5⁻ + F", "note": "CCSD(T) is unsure, since its triples move it by 0.60 eV for this value.", "ωB97M-V": 2.57, "PBE0-D3(BJ)": 2.71, "r²SCAN-D4": 3.29, "B2GP-PLYP-D3(BJ)": 2.79, "CCSD(T)": 2.62}], "agreement": {"margin": 0.05, "all methods": {"on_each_member's_sign": {"agree": 3, "disagree": 0}, "on_each_pair's_order": {"agree": 2, "disagree": 0, "too_close_to_tell": 1}}, "PBE0-D3(BJ) against ωB97M-V": {"on_each_member's_sign": {"agree": 3, "disagree": 0}, "on_each_pair's_order": {"agree": 2, "disagree": 0, "too_close_to_tell": 1}, "mean_difference": 0.17, "mean_absolute_difference_as_percent_of_the_mean_size": 7.3, "mean_absolute_difference_in_changes_between_members_as_percent_of_their_mean_size": 8.3}, "r²SCAN-D4 against ωB97M-V": {"on_each_member's_sign": {"agree": 3, "disagree": 0}, "on_each_pair's_order": {"agree": 2, "disagree": 0, "too_close_to_tell": 1}, "mean_difference": 0.663, "mean_absolute_difference_as_percent_of_the_mean_size": 28.5, "mean_absolute_difference_in_changes_between_members_as_percent_of_their_mean_size": 31.9}, "B2GP-PLYP-D3(BJ) against ωB97M-V": {"on_each_member's_sign": {"agree": 3, "disagree": 0}, "on_each_pair's_order": {"agree": 2, "disagree": 0, "too_close_to_tell": 1}, "mean_difference": 0.197, "mean_absolute_difference_as_percent_of_the_mean_size": 8.5, "mean_absolute_difference_in_changes_between_members_as_percent_of_their_mean_size": 5.6}, "CCSD(T) against ωB97M-V": {"on_each_member's_sign": {"agree": 3, "disagree": 0}, "on_each_pair's_order": {"agree": 2, "disagree": 0, "too_close_to_tell": 1}, "mean_difference": 0.02, "mean_absolute_difference_as_percent_of_the_mean_size": 1.1, "mean_absolute_difference_in_changes_between_members_as_percent_of_their_mean_size": 8.3}}}]}